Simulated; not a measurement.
{"formula": "LiBi2PtO6", "space_group": "P2_1/c", "property": "Bader charges", "method": {"name": "r²SCAN, with Bader's analysis of the density", "program": "our DFT code", "known_error": "In our tests on over 100 crystals, our DFT code's and VASP's mean charges of an element differed by 0.01 e in the median, and by about 0.3 e at most, in perchlorates, where our DFT code's match a calculation with all the electrons."}, "notes": ["A Bader charge is not an oxidation state: in a salt it's usually smaller, and in an alloy it also counts how the atoms share the space.", "Our own script averages the atoms' charges, and gives any maximum of the density on a bond between two like atoms of a non-metal or metalloid to those atoms.", "Electrons between the atoms, as in an electride, count as an atom's unless the density has a maximum there.", "The values leave out spin–orbit coupling.", "The remaining notes are on the crystal's structure and ground state.", "Without a U, r²SCAN can turn an insulating oxide or halide with moments into a metal.", "r²SCAN can give a metal moments that are too large, or that the real one lacks, and can choose the wrong order."], "caution": "The crystal's structure or ground state is in some doubt; see the notes after the results.", "values": {"mean_charges_e": {"Li": 0.91, "Bi": 2.01, "Pt": 1.67, "O": -1.1}, "mean_basin_volumes_Å3": {"Li": 3.2, "Bi": 16.8, "Pt": 11.7, "O": 12.6}}, "structure": {"cell": {"a": 5.457, "b": 5.918, "c": 9.366, "beta": 124.71}, "sites": [["Li", "2a", 0, 0, 0], ["Bi", "4e", 0.2377, 0.0717, 0.7327], ["Pt", "2d", 0.5, 0, 0.5], ["O", "4e", 0.1478, 0.0511, 0.2575], ["O", "4e", 0.2122, 0.6681, 0.029], ["O", "4e", 0.3821, 0.2264, 0.0699]], "relaxed_in": "r²SCAN", "starting_structure": "a calculated one from the Alexandria database"}, "ground_state": {"method": "r²SCAN", "program": "our DFT code", "energy_above_hull_meV_per_atom": 24, "magnetic_order": "ferromagnetic", "kind_of_order_is_decided_in_this_method": false}, "notes_on_the_results": {"notes": ["The remaining notes are on the crystal's structure and ground state.", "The magnetic order is undecided, since the lowest states are too close to rank with confidence.", "The moments vanish in a run with spin–orbit coupling, so the magnetic order that is given may exist only without it."]}, "run_times": {"this_property": ["Our DFT code, r²SCAN single point with Bader charges (20 atoms, 350 k-points, spin-polarised): 91 s on 16 vCPUs (Intel Xeon)."]}}